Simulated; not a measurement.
{"formula": "La2Cu3GaSn4", "space_group": "P-4m2", "property": "orbital make-up of the electronic states", "method": {"name": "r²SCAN, with Löwdin's projections of the states", "program": "our DFT code", "known_error": "In our tests on 61 crystals, our DFT code and VASP agreed within 0.05 eV on a centre and 1 point on a share nine times in ten, but another choice of orbitals often changes a share by 10 to 60% of itself, and typically moves a centre by 0.1 eV, or by 0.3 for an early metal's d and 0.7 for a metal's p."}, "notes": ["Our DFT code projects the states on free atoms' orbitals, made orthogonal by Löwdin's method, and our own script averages over energy, so counts and shares are approximate.", "A shell's centre is the mean energy of the middle 80% of its filled states, over all its element's atoms, and its marks are the means around their 10% and 90% points. Its count includes its share of the bonds, so a formally empty shell has one too.", "Energies are from the Fermi level, and states are counted down to −12 eV, or −17 for La 5d, Ga 4s, Ga 4p, Sn 5s and Sn 5p. A shell may have gaps between its marks, so its centre is a mean and needn't be a level. Weight in a distant band can pull a mark far out, and the centre too.", "Densities of states are of both spins, and are converged to about 5%, except beside narrow peaks and in dips. Those at the Fermi level are averaged over about 0.1 eV, so beside a steep edge they take in its tail.", "The rest of the states lies in shells that aren't named, such as most elements' outer s, or in no orbital, as between the atoms. Most metals' empty p shells aren't projected on, so their neighbours' counts and shares take in part of that weight.", "The d shell of La is wide enough to take in part of the neighbours' states, so its weight in the filled states and at the Fermi level can be too high.", "The f shell of La is empty in the free atom, so its count is mixed in from other states, and its weight in the filled states and at the Fermi level depends much on the projection.", "These states are calculated without spin–orbit coupling, which would split Sn 5p.", "The remaining notes are on the crystal's structure and ground state.", "r²SCAN puts grey tin, the reference for Sn, about 0.1 eV per atom too far below white tin, the metal (against the real difference in Mehl et al., arXiv:2010.07168). So a metal's formation energy can be about 0.1 eV too high for each Sn atom, as our fit to measured intermetallics also finds, with a wide scatter. That changes its energy above the hull only where elemental Sn is a competing phase."], "structure": {"cell": {"a": 4.518, "c": 10.827}, "sites": [["La", "2g", 0, 0.5, 0.2474], ["Cu", "1a", 0, 0, 0], ["Cu", "2g", 0, 0.5, 0.6302], ["Ga", "1b", 0.5, 0.5, 0], ["Sn", "1c", 0.5, 0.5, 0.5], ["Sn", "1d", 0, 0, 0.5], ["Sn", "2g", 0, 0.5, 0.8633]], "relaxed_in": "r²SCAN", "starting_structure": "a calculated one from the Alexandria database"}, "values": {"filled_shells": {"La 5d": {"electrons_per_atom": 2.2, "centre_eV": -2.61, "lower_mark_eV": -7.3, "upper_mark_eV": -0.6}, "La 4f": {"electrons_per_atom": 0.2, "centre_eV": -1.56, "lower_mark_eV": -4.6, "upper_mark_eV": -0.2}, "Cu 3d": {"electrons_per_atom": 9.7, "centre_eV": -3.49, "lower_mark_eV": -4.2, "upper_mark_eV": -2.6}, "Ga 4s": {"electrons_per_atom": 1.1, "centre_eV": -7.24, "lower_mark_eV": -10.2, "upper_mark_eV": -2.4}, "Ga 4p": {"electrons_per_atom": 2.2, "centre_eV": -4.21, "lower_mark_eV": -8.6, "upper_mark_eV": -1.3}, "Sn 5s": {"electrons_per_atom": 1.4, "centre_eV": -7.88, "lower_mark_eV": -10.2, "upper_mark_eV": -2.9}, "Sn 5p": {"electrons_per_atom": 2.9, "centre_eV": -3.22, "lower_mark_eV": -6.7, "upper_mark_eV": -0.9}}, "states_at_the_fermi_level_per_eV_per_atom": 0.24, "mean_states_per_eV_per_atom_in_ranges_from_the_fermi_level": {"−1.5 to 0 eV": 0.37, "−0.3 to 0 eV": 0.27, "0 to 0.3 eV": 0.26, "0 to 1.5 eV": 0.62}, "shares_at_the_fermi_level_percent": {"Sn 5p": 39, "La 5d": 23, "La 4f": 8, "Cu 3d": 8, "Sn 5s": 5, "Ga 4p": 4, "Ga 4s": 4, "the rest": 9}, "states_at_the_fermi_level_per_eV_per_atom_of_its_element": {"La 5d": 0.28, "La 4f": 0.1, "Cu 3d": 0.065, "Ga 4s": 0.095, "Ga 4p": 0.095, "Sn 5s": 0.029, "Sn 5p": 0.23}}, "ground_state": {"method": "r²SCAN", "program": "our DFT code", "energy_above_hull_meV_per_atom": 32, "magnetic_order": "none"}, "notes_on_the_results": {"notes": ["Within 1.5 eV of the Fermi level the density of states, per eV and atom and averaged over about 0.1 eV, is highest (1.96) at the upper end of that range. Within 1.5 eV of the Fermi level it is lowest (0.23) at −0.05 eV."]}, "run_times": {"this_property": ["Our DFT code, r²SCAN single point with density of states (10 atoms, 256 k-points, 1,350-point k-mesh for the density of states): 42 s on 16 vCPUs (AMD EPYC)."]}}